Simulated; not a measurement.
{"formula": "Sr3La2YTe6", "space_group": "C2/m", "property": "plasma frequency and Fermi velocity", "method": {"name": "r²SCAN+rVV10", "program": "The DFT code and BoltzTraP2 26.3.1", "known_error": "In our tests on 28 metals, its plasma frequencies missed the measured ones by 13% in the median and were mostly too high, most of all in the magnets Fe and FeSn, at 1.7 and 2.6 times the measured."}, "notes": ["BoltzTraP2 interpolated the bands from 7743 irreducible k-points. The sums over the Fermi surface are at 300 K, without spin–orbit coupling. The plasma frequency is Drude's, unscreened. All electrons are taken to have one mean free path λ, which isn't calculated. Correlations that make electrons heavier are left out."], "values": {"plasma_frequency_eV": 3.16, "rms_fermi_velocity_1e5_m_per_s": 5.27, "resistivity_times_mean_free_path_1e-16_ohm_m2": 27.4, "lowest_plasma_frequency_eV": 2.69, "highest_plasma_frequency_eV": 3.41, "resistivity_times_mean_free_path_along_best_axis_1e-16_ohm_m2": 24.4, "resistivity_times_mean_free_path_along_worst_axis_1e-16_ohm_m2": 35.9}, "structure": {"cell": {"a": 20.083, "b": 4.556, "c": 9.244, "beta": 104.49}, "sites": [["Sr", "2a", 0, 0, 0], ["Sr", "4i", 0.3311, 0, 0.665], ["La", "4i", 0.3327, 0, 0.1641], ["Y", "2c", 0, 0, 0.5], ["Te", "4i", 0.1607, 0, 0.5826], ["Te", "4i", 0.1664, 0, 0.0836], ["Te", "4i", 0.5002, 0, 0.2647]], "relaxed_in": "r²SCAN+rVV10", "starting_structure": "a calculated one from the Alexandria database"}, "ground_state": {"method": "r²SCAN+rVV10", "program": "dft", "energy_above_hull_meV_per_atom": 44, "magnetic_order": "none"}, "notes_on_the_results": {"notes": ["The plasma frequency is 3.41 eV along b, 3.32 at 13° from [101] and 2.69 at 25° from c, with a root mean square of 3.16. On their own k-mesh, these sums have 0.47 states per eV and atom at the Fermi level.", "The resistivity times λ is 24.4 × 10⁻¹⁶ Ω m² along b, 24.5 at 12° from [101] and 35.9 at 24° from c, with a harmonic mean of 27.4."]}, "run_times": {"this_property": ["r²SCAN+rVV10 single point with band energies, 16 runs (12 atoms, 135 k-points): from 9 s (bands at 58 k-points) to 2.4 min (bands at 1,548 k-points) on 16 vCPUs, summing to 14 min.", "BoltzTraP2, band interpolation and Boltzmann transport, 5 runs (12 atoms, 5 bands): from 3 s (58 irreducible k-points) to 46 s (2,799 irreducible k-points) on 4 vCPUs (AMD EPYC), summing to 64 s.", "BoltzTraP2, band interpolation and Boltzmann transport (12 atoms, 5 bands, 7,743 irreducible k-points): 2.5 min on 32 vCPUs (Intel Xeon).", "Together these used 5.1 vCPU-hours."]}}